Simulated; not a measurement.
{"formula": "Ba2Pd2In3", "space_group": "C2/m", "property": "orbital make-up of the electronic states", "method": {"name": "r²SCAN, with Löwdin's projections of the states", "program": "our DFT code", "known_error": "In our tests on 61 crystals, our DFT code and VASP agreed within 0.05 eV on a centre and 1 point on a share nine times in ten, but another choice of orbitals often changes a share by 10 to 60% of itself, and typically moves a centre by 0.1 eV, or by 0.3 for an early metal's d and 0.7 for a metal's p."}, "notes": ["Our DFT code projects the states on free atoms' orbitals, made orthogonal by Löwdin's method, and our own script averages over energy, so counts and shares are approximate.", "A shell's centre is the mean energy of the middle 80% of its filled states, over all its element's atoms, and its marks are the means around their 10% and 90% points. Its count includes its share of the bonds, so a formally empty shell has one too.", "Energies are from the Fermi level, and states are counted down to −12 eV, or −17 for Ba 5p, In 5s and In 5p. A shell may have gaps between its marks, so its centre is a mean and needn't be a level. Weight in a distant band can pull a mark far out, and the centre too.", "Densities of states are of both spins, and are converged to about 5%, except beside narrow peaks and in dips. Those at the Fermi level are averaged over about 0.1 eV, so beside a steep edge they take in its tail.", "The rest of the states lies in shells that aren't named, such as most elements' outer s, or in no orbital, as between the atoms. Most metals' empty p shells aren't projected on, so their neighbours' counts and shares take in part of that weight.", "The empty d shell of Ba is projected on for the shares, and not for the counts.", "The d shell of Ba is wide enough to take in part of the neighbours' states, so its weight at the Fermi level can be too high.", "These states are calculated without spin–orbit coupling, which would split Ba 5p and In 5p."], "values": {"filled_shells": {"Ba 5p": {"electrons_per_atom": 6.0, "centre_eV": -14.06, "lower_mark_eV": -14.5, "upper_mark_eV": -13.8}, "Pd 4d": {"electrons_per_atom": 9.4, "centre_eV": -2.92, "lower_mark_eV": -3.9, "upper_mark_eV": -2.1}, "In 5s": {"electrons_per_atom": 1.3, "centre_eV": -5.46, "lower_mark_eV": -7.6, "upper_mark_eV": -1.5}, "In 5p": {"electrons_per_atom": 2.4, "centre_eV": -2.34, "lower_mark_eV": -6.8, "upper_mark_eV": -0.3}}, "states_at_the_fermi_level_per_eV_per_atom": 0.53, "mean_states_per_eV_per_atom_in_ranges_from_the_fermi_level": {"−1.5 to 0 eV": 0.49, "−0.3 to 0 eV": 0.64, "0 to 0.3 eV": 0.48, "0 to 1.5 eV": 0.58}, "shares_at_the_fermi_level_percent": {"In 5p": 48, "Ba 5d": 28, "Pd 4d": 12, "In 5s": 4, "the rest": 8}, "states_at_the_fermi_level_per_eV_per_atom_of_its_element": {"Ba 5d": 0.52, "Pd 4d": 0.22, "In 5s": 0.048, "In 5p": 0.6}}, "structure": {"cell": {"a": 12.033, "b": 4.495, "c": 8.246, "beta": 120.17}, "sites": [["Ba", "4i", 0.3647, 0, 0.2331], ["Pd", "4i", 0.3724, 0, 0.7958], ["In", "2a", 0, 0, 0], ["In", "4i", 0.1497, 0, 0.4371]], "relaxed_in": "r²SCAN", "starting_structure": "a calculated one from the Alexandria database"}, "ground_state": {"method": "r²SCAN", "program": "our DFT code", "energy_above_hull_meV_per_atom": 34, "magnetic_order": "none"}, "notes_on_the_results": {"notes": ["Within 1.5 eV of the Fermi level the density of states, per eV and atom and averaged over about 0.1 eV, is highest (0.70) at −0.25 eV. Within 1.5 eV of the Fermi level it is lowest (0.35) at −0.60 eV."]}, "run_times": {"this_property": ["Our DFT code, r²SCAN single point with density of states, 2 runs (7 atoms, 9×9×9 k-mesh, 17×17×17 k-mesh for the density of states): 92 to 94 s each on 16 vCPUs (AMD EPYC).", "Of these, the runs added for the analysis of the shells (methods run: r²SCAN) used 25 vCPU-minutes.", "Of these, the runs added for the analysis of the Fermi level (methods run: r²SCAN) used 25 vCPU-minutes.", "A calculation may also rest on runs that weren't added for it."]}}